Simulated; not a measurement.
{"formula": "SrBr2·6H2O", "space_group": "P321", "property": "refractive index and optical absorption", "method": {"name": "r²SCAN+rVV10 by independent particles, moved to HSE06's gap, without excitons, local fields, phonons or spin–orbit coupling", "program": "dft", "known_error": "In our tests on 54 crystals with direct gaps over 1.2 eV, it missed the refractive index measured below the gap by 3% on average, while Abbe numbers were about a quarter too high, and absorption near the edge was often only half the measured."}, "notes": ["Local fields would lower the index and the absorption most for light polarised perpendicular to its chains.", "The remaining notes are on the crystal's structure and ground state.", "The gap in r²SCAN+rVV10 is typically 20 to 30% too narrow, by our tests."], "values": {"refractive_index_at_long_wavelengths": 1.59, "electronic_permittivity": 2.54, "refractive_index_at_589_nm": 1.61, "refractive_index_at_589_nm_by_polarisation": {"across c": 1.63, "along c": 1.58}, "birefringence_at_long_wavelengths": 0.053, "birefringence_at_589_nm": 0.054, "abbe_number": 47, "onset_of_direct_absorption_at_1_per_μm_eV": 5.57, "onset_above_band_gap_eV": 0.09, "onset_of_direct_absorption_at_10_per_μm_eV": 6.58, "direct_absorption_at_589_nm_per_μm": 0, "efficiency_of_an_ideal_solar_cell_0.5_μm_thick_by_direct_absorption_percent": 0.0}, "measured": ["Measured: refractive index 1.535 (single crystal, at 589 nm, along c).", "Measured: refractive index 1.576 (at 589 nm, in the basal plane, grain immersion in white light).", "Measured: refractive index 1.557 (at 589 nm, middle principal value).", "Measured: refractive index 1.557 (single crystal, at 589 nm, in the basal plane).", "Measured: refractive index 1.54 (at 589 nm, along c, grain immersion in white light)."], "structure": {"cell": {"a": 8.149, "c": 4.067}, "sites": [["Sr", "1a", 0, 0, 0], ["O", "3e", 0.3135, 0, 0], ["O", "3f", 0.786, 0, 0.5], ["H", "6g", 0.0954, 0.4331, 0.9044], ["H", "6g", 0.1088, 0.767, 0.4789], ["Br", "2d", "1/3", "2/3", 0.5593]], "relaxed_in": "r²SCAN+rVV10", "starting_structure": "a measured one from the Crystallography Open Database"}, "ground_state": {"method": "r²SCAN+rVV10", "program": "dft", "energy_above_hull_meV_per_atom": 0, "magnetic_order": "none"}, "notes_on_the_results": {"notes": ["Every transition is moved up by 0.83 eV, which makes the least direct gap 5.47 eV, as in HSE06. That is also its band gap.", "The transition across r²SCAN+rVV10's least direct gap, at Γ, is allowed: its Kane energy 2|p|²/m is 1.64 eV, as a mean over polarisations (0.00 across c and 4.9 along c).", "Some polarisation reaches 1 per μm at 5.49 eV, and at 6.20 eV all of them do, a spread of 0.71 eV. By axis, it is first reached at 6.20 eV across c and 5.49 eV along c.", "Up to 12 eV, the mean ε₂, smoothed, has peaks of 3.7 at 8.7 eV, 3.2 at 9.4 eV and 3.4 at 10.5 eV.", "The onsets share the error of HSE06's gap. In our tests on crystals other than halides to which it gave 4 to 6 eV, HSE06 missed 14 measured band gaps by 0.4 eV on average, nearly always too narrow, and 28 edges of absorption by as much, either way."]}, "run_times": {"this_property": ["HSE06 single point with band energies (21 atoms, 36 k-points, bands at 1 k-point): 16 s on 16 vCPUs (AMD EPYC).", "r²SCAN+rVV10 single point with independent-particle optics, 2 runs (21 atoms, 84 k-points): 24 s (1 k-point for the optics, 42 empty bands) and 4.0 min (60 empty bands) on 4 vCPUs (AMD EPYC).", "Together these used 22 vCPU-minutes."]}}